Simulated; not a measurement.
{"formula": "C15H16N2OS", "space_group": "P2_1", "property": "effective masses", "method": {"name": "r²SCAN+rVV10 without spin–orbit coupling or phonons, as the bare bands' conductivity masses, averaged over each edge's carriers at 300 K", "program": "The DFT code and BoltzTraP2 26.3.1"}, "notes": ["A carrier's mass is the harmonic mean over directions.", "The distance to the next band is the least at one k-point, among the states within 0.1 eV of the edge.", "A density-of-states mass gives the effective density of states at 300 K, and can lie under the conductivity mass where a band isn't parabolic.", "Coordinates of k are in the reciprocal axes of the conventional cell.", "The remaining notes are on the crystal's structure and ground state.", "In a crystal of molecules, the gap in r²SCAN+rVV10 was typically 35 to 45% narrower than by G₀W₀ in our tests."], "structure": {"cell": {"a": 5.2, "b": 10.934, "c": 11.374, "beta": 89.85}, "sites": [["C", "2a", 0.024, 0, 0.3827], ["C", "2a", 0.0612, 0.0729, 0.1496], ["C", "2a", 0.1358, 0.4936, 0.8171], ["C", "2a", 0.117, 0.6908, 0.1893], ["C", "2a", 0.1552, 0.4594, 0.6991], ["C", "2a", 0.1608, 0.8944, 0.7688], ["C", "2a", 0.2242, 0.0764, 0.3479], ["C", "2a", 0.2396, 0.1141, 0.2315], ["C", "2a", 0.1983, 0.8061, 0.6642], ["C", "2a", 0.3176, 0.4402, 0.9064], ["C", "2a", 0.3341, 0.6338, 0.2545], ["C", "2a", 0.379, 0.6841, 0.375], ["C", "2a", 0.4145, 0.8925, 0.6278], ["C", "2a", 0.4716, 0.4803, 0.0965], ["C", "2a", 0.4805, 0.5414, 0.2129], ["H", "2a", -0.0309, 0.9316, 0.7829], ["H", "2a", -0.0034, 0.4722, 0.5263], ["H", "2a", 0.0647, 0.64, 0.1109], ["H", "2a", 0.0765, 0.101, 0.0585], ["H", "2a", 0.0349, 0.803, 0.6044], ["H", "2a", -0.0487, 0.6999, 0.2482], ["H", "2a", 0.168, 0.7842, 0.1632], ["H", "2a", 0.2576, 0.3454, 0.9257], ["H", "2a", 0.2592, 0.7134, 0.6851], ["H", "2a", 0.3355, 0.7818, 0.3769], ["H", "2a", 0.3104, 0.4002, 0.6703], ["H", "2a", 0.3655, 0.1071, 0.4113], ["H", "2a", 0.2516, 0.64, 0.4391], ["H", "2a", 0.3928, 0.1742, 0.2023], ["H", "2a", 0.4238, 0.1699, 0.5956], ["H", "2a", 0.5118, 0.4334, 0.8684], ["O", "2a", 0.4069, 0.3922, 0.4396], ["N", "2a", 0.3212, 0.5098, 0.0139], ["N", "2a", 0.3445, 0.979, 0.7136], ["S", "2a", 0.3049, 0.8542, 0.9099]], "relaxed_in": "r²SCAN+rVV10", "starting_structure": "a measured one from the Crystallography Open Database"}, "values": {"electron_mass_mₑ": 11, "electron_masses_by_direction_mₑ": {"along b": 7.9, "at 11° from the normal to the bc plane": 12, "at 11° from c": 15}, "electron_density_of_states_mass_mₑ": 6.7, "effective_density_of_conduction_states_at_300_K_per_cm3": 4.4e+20, "conduction_bottom_at": "zone-boundary point k = (0.5, 0, 0)", "distance_to_the_next_conduction_band_eV": 0.0, "hole_mass_mₑ": 23, "hole_masses_by_direction_mₑ": {"along b": 17, "at 6° from c": 19, "at 6° from the normal to the bc plane": 48}, "hole_density_of_states_mass_mₑ": 18, "effective_density_of_valence_states_at_300_K_per_cm3": 1.8e+21, "valence_top_at": "zone-boundary point k = (0.5, 0, 0)", "distance_to_the_next_valence_band_eV": 0.0}, "ground_state": {"method": "r²SCAN+rVV10", "program": "dft", "energy_above_hull_meV_per_atom": 216, "magnetic_order": "none"}, "notes_on_the_results": {"notes": ["The remaining notes are on the crystal's structure and ground state.", "Its volume ends 10% smaller than in the measured structure from which it began. The calculation leaves out thermal and zero-point expansion."], "on_the_method": {"known_error": "We have no test on crystals of molecules or on bands as narrow as its electrons' and holes', whose masses depend strongly on the functional, and whose real carriers often hop as small polarons."}}, "run_times": {"this_property": ["r²SCAN+rVV10 single point with band energies, 6 runs (70 atoms, 16 k-points): from 10 s (bands at 1 k-point) to 2.9 min (bands at 320 k-points) on 16 vCPUs, summing to 7.5 min.", "BoltzTraP2, band interpolation and Boltzmann transport (70 atoms, 7 bands, 291 irreducible k-points): 4 s on 4 vCPUs (AMD EPYC).", "Together these used 2.0 vCPU-hours."]}}